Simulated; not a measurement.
{"series": "W((CH3)3CN)2(N(CH3)2)2* + H* → W((CH3)3CN)2(N(CH3)2)* + HN(CH3)2*, on the clean faces of conductors", "what_changes": "the face", "about": "These values are gathered from the members' own records, and the series may have further members that aren't given here. A pair of members is compared in the methods that have both. The methods disagree on it if two put it in opposite orders, each by more than any stated margin, and it's otherwise too close to tell if one is within that margin. Signs are counted likewise. A percentage is null where the mean size is within the margin. Agreement between methods doesn't show that they're right.", "quantities": [{"quantity": "the reaction's energy, in eV", "methods_and_checks": ["Plane-wave PAW DFT. rev-vdW-DF2 made the structures and vibrations, from starts that learned potentials proposed, and r²SCAN+rVV10, optB88-vdW and RPBE are single points on those structures. optB88-vdW is close kin to rev-vdW-DF2, so their agreement shows little, and RPBE has no dispersion, so it binds large fragments too weakly. A star marks what is adsorbed. Each fragment is alone in its cell on a clean face, where a film that grows is crowded and rough. Energies are electronic, with no zero-point energy unless they say so. Against 9 binding energies of H, O and small molecules on Ru, Rh and Ir, derived from measurements, the mean absolute error was 0.33 eV (29% of the mean size) in rev-vdW-DF2, 0.49 (43%) in r²SCAN+rVV10, 0.33 (29%) in optB88-vdW and 0.29 (25%) in RPBE. In rev-vdW-DF2, all of them were too strong. RPBE's error is mostly that of NH₃ and two alkanes, which it binds too weakly or not at all. In rev-vdW-DF2, 7 differences between them of over 0.2 eV (0.61 on average) were 25% off, and 100% had the right sign. So rev-vdW-DF2 missed our pass mark (0.2 eV and 25%, with differences under 50% off and 85% right in sign). Trends between faces are barely tested. No measured case had a halogen, a precursor or a large ligand, or was on Mo or a compound. In all 26 whole reactions that were checked against tabulated enthalpies (of metal halides, carbonyls and RuO₄), all four methods put the way from the gaseous precursor to the film too far uphill, by a mean 1.6 to 1.9 eV a molecule (47% to 57% of the mean size). Their spread doesn't show this error, and how it's shared among the steps is unknown."], "members": [{"member": "W(110)", "rev-vdW-DF2": -0.24, "r²SCAN+rVV10": -0.24, "optB88-vdW": -0.19, "RPBE": -0.92}, {"member": "tetragonal WSi₂(112)", "rev-vdW-DF2": -0.71, "r²SCAN+rVV10": -0.72, "optB88-vdW": -0.51, "RPBE": -0.92}], "agreement": {"margin": 0.05, "all methods but RPBE": {"on_each_member's_sign": {"agree": 2, "disagree": 0}, "on_each_pair's_order": {"agree": 1, "disagree": 0}}, "all methods": {"on_each_member's_sign": {"agree": 2, "disagree": 0}, "on_each_pair's_order": {"agree": 0, "disagree": 0, "too_close_to_tell": 1}}, "r²SCAN+rVV10 against rev-vdW-DF2": {"on_each_member's_sign": {"agree": 2, "disagree": 0}, "on_each_pair's_order": {"agree": 1, "disagree": 0}, "mean_difference": -0.005, "mean_absolute_difference_as_percent_of_the_mean_size": 1.1, "mean_absolute_difference_in_changes_between_members_as_percent_of_their_mean_size": 2.1}, "optB88-vdW against rev-vdW-DF2": {"on_each_member's_sign": {"agree": 2, "disagree": 0}, "on_each_pair's_order": {"agree": 1, "disagree": 0}, "mean_difference": 0.125, "mean_absolute_difference_as_percent_of_the_mean_size": 26.3, "mean_absolute_difference_in_changes_between_members_as_percent_of_their_mean_size": 31.9}, "RPBE against rev-vdW-DF2": {"on_each_member's_sign": {"agree": 2, "disagree": 0}, "on_each_pair's_order": {"agree": 0, "disagree": 0, "too_close_to_tell": 1}, "mean_difference": -0.445, "mean_absolute_difference_as_percent_of_the_mean_size": 93.7, "mean_absolute_difference_in_changes_between_members_as_percent_of_their_mean_size": 100.0}}}]}